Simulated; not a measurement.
{"formula": "Tl2Ni3PdSe6", "space_group": "P-3m1", "property": "refractive index and optical absorption", "method": {"name": "r²SCAN by independent particles, moved to HSE06's gap, without excitons, local fields, phonons or spin–orbit coupling", "program": "our DFT code", "known_error": "In our tests on 54 crystals with direct gaps over 1.2 eV, it missed the refractive index measured below the gap by 3% on average, while Abbe numbers were about a quarter too high, and absorption near the edge was often only half the measured."}, "notes": ["Local fields would lower the index and the absorption most for light polarised perpendicular to its layers. In our tests on four layered semiconductors, that index less the one within the layers was 0.2 to 0.6 too high, so a large birefringence may be half the real one, and a small one many times too small or of the wrong sign.", "The onsets share the error of HSE06's gap. In our tests on eight compounds of Cr, Fe, Co or Ni without moments, HSE06's gap was always wider than the measured one, by 0.5 to 2.3 eV, about as much as it lay above plain r²SCAN's.", "Coordinates of k are in the reciprocal axes of the conventional cell.", "The remaining notes are on the crystal's structure and ground state.", "The ground state's two gaps alone don't show whether spin–orbit coupling has inverted the bands."], "caution": "Some of these results are doubtful; see the notes after them.", "values": {"refractive_index_at_long_wavelengths": 4.69, "electronic_permittivity": 22.0, "refractive_index_at_589_nm": 3.4, "refractive_index_at_589_nm_by_polarisation": {"across c": 3.59, "along c": 3.06}, "birefringence_at_long_wavelengths": 0.451, "birefringence_at_589_nm": 0.535, "abbe_number": null, "onset_of_direct_absorption_at_1_per_μm_eV": 0.75, "onset_above_band_gap_eV": 0.09, "onset_of_direct_absorption_at_10_per_μm_eV": 1.04, "direct_absorption_at_589_nm_per_μm": 69, "efficiency_of_an_ideal_solar_cell_0.5_μm_thick_by_direct_absorption_percent": 20.1}, "structure": {"cell": {"a": 7.21, "c": 5.921}, "sites": [["Tl", "2d", "1/3", "2/3", 0.3414], ["Ni", "3e", 0.5, 0, 0], ["Pd", "1a", 0, 0, 0], ["Se", "6i", 0.1772, 0.8228, 0.8002]], "relaxed_in": "r²SCAN", "starting_structure": "a calculated one from the Open Quantum Materials Database"}, "ground_state": {"method": "r²SCAN", "program": "our DFT code", "energy_above_hull_meV_per_atom": 18, "magnetic_order": "none"}, "repeats": [{"of": "an absorption spectrum", "report": ["Where the record gives no value, any figure that this repeat has for it isn't a value either.", "Optical spectrum by independent particles, in VASP with r²SCAN, on the structure that r²SCAN relaxed in our DFT code, without excitons, local fields, phonons or spin–orbit coupling. It takes from our DFT code what the highest bands add to ε₁. VASP's own direct gap at our DFT code's k-point is 0.39 eV, against 0.39 in our DFT code. VASP's spectrum is moved to the first run's gaps in HSE06, which weren't repeated here.", "It gives: Kane energy of the transition across the least direct gap, 1.10 eV; spread of the onset of absorption between polarisations, 0.03 eV; electronic permittivity by independent particles, 21.16; limiting solar efficiency of a film 500 nm thick, 18.1%.", "What follows moves so much on a coarser k-mesh that VASP's result doesn't count as converged, and so it is set aside: photon energy at which absorption reaches 1 per μm, 0.88 eV (0.93 eV on the coarser); height of the onset of absorption above the band gap, 0.23 eV (0.28 eV on the coarser); absorption coefficient at 589 nm, 67.17 per μm (74.70 per μm on the coarser); refractive index at 589 nm, 3.71 (3.60 on the coarser); birefringence at 589 nm, 0.935 (1.070 on the coarser); long-wave birefringence by independent particles, 0.409 (0.285 on the coarser).", "A run of VASP's spectrum on a denser k-mesh didn't finish."]}], "notes_on_the_results": {"notes": ["Every transition is moved up by 0.36 eV, which makes the least direct gap 0.75 eV, as in HSE06. The band gap in HSE06 is 0.65 eV, and without phonons nothing is absorbed between the two.", "The transition across r²SCAN's least direct gap, at a point near k = (0, 0.45, 0.1), is allowed: its Kane energy 2|p|²/m is 1.10 eV, as a mean over polarisations (1.3 across c and 0.76 along c).", "Up to 8 eV, the mean ε₂, smoothed by 0.1 eV, has peaks of 31 at 1.5 eV and 7.8 at 5.5 eV.", "Light of 589 nm lies above the direct gap, so the index there is the real part of a complex one, which we haven't tested and which can change fast with the wavelength. The mean index doesn't rise from 656 nm to 486, where it is 3.93 and 3.02, so it has no Abbe number.", "Sunlight (AM1.5G) offers 61.1 mA/cm² above the band gap of 0.65 eV, of which a film 500 nm thick on a mirror, with no reflection at its front, absorbs 57.8 by direct transitions. With only the radiative loss of a perfect absorber with that gap, a film's efficiency would be 20.1%.", "Spin–orbit coupling, which is left out, narrows the least direct gap by 0.06 eV, and may move the onsets by as much.", "The remaining notes are on the crystal's structure and ground state.", "Without spin–orbit coupling, a narrow gap in r²SCAN of a compound of Sb, Te, Hg or Tl can be too wide as well as too narrow."]}, "run_times": {"this_property": ["Our DFT code, HSE06 single point with band energies, 3 runs (12 atoms, 80 k-points): from 43 s (bands at 9 k-points) to 2.0 min (bands at 15 k-points) on 16 vCPUs, summing to 4.5 min.", "Our DFT code, HSE06 single point (12 atoms, 80 k-points): 44 s on 16 vCPUs (Intel Xeon).", "Our DFT code, r²SCAN single point with independent-particle optics (12 atoms, 150 k-points, 168 bands, k·p interpolation between the k-points): 1.7 min on 4 vCPUs (Intel Xeon).", "Our DFT code, r²SCAN single point with independent-particle optics (12 atoms, 150 k-points, 1 k-point for the optics, 36 empty bands): 40 s on 4 vCPUs (Intel Xeon).", "Together these used 93 vCPU-minutes."]}}